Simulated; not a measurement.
{"series": "Ag adatoms on Si(111), with different endings", "what_changes": "the surface's ending", "about": "These values are gathered from the members' own records, and the series may have further members that aren't given here. A pair of members is compared in the methods that have both. The methods disagree on it if two put it in opposite orders, each by more than any stated margin, and it's otherwise too close to tell if one is within that margin. Signs are counted likewise. A percentage is null where the mean size is within the margin. Agreement between methods doesn't show that they're right.", "quantities": [{"quantity": "adsorption energy, in eV", "methods_and_checks": ["Plane-wave PAW in the DFT code. Sites and paths were searched on a learned potential that was corrected to each member's first method, and were converged in every semilocal one, while any hybrid's values are single points. An adsorption energy is from the clean slab and the free atom, and is negative where the atom binds. Against 26 measured adsorption energies of metal atoms, nearly all on metals, r²SCAN+rVV10's median error is 26% (0.53 eV; always guessing the measured median gives 15%), and it binds too strongly in 21. That misses our mark of 10%."], "members": [{"member": "Si(111), with one CH₃ on each top Si atom", "note": "Its own record lists a doubt. The search's lowest site opens no bond of the surface's caps. A separate start, with the atom inside one of the surface's bonds to H, ended with one C–H bond open, 1.13 eV higher in r²SCAN+rVV10. That is only a local minimum, and other such structures, which can be far lower, weren't sought.", "r²SCAN+rVV10": -0.251, "PBEsol": -0.137, "HSE06+D3(BJ)": -0.242}, {"member": "Si(111), with one Cl on each top Si atom", "note": "Its own record lists a doubt.", "r²SCAN+rVV10": -1.087, "rev-vdW-DF2": -0.779, "PBEsol": -1.268, "HSE06+D3(BJ)": -0.98}, {"member": "Si(111), with one F on each top Si atom", "note": "Its own record lists a doubt.", "r²SCAN+rVV10": -0.741, "rev-vdW-DF2": -0.484, "PBEsol": -0.86, "HSE06+D3(BJ)": -0.524}, {"member": "Si(111), with one H on each top Si atom", "note": "Its own record lists a doubt. The search's lowest site opens no bond of the surface's caps. A separate start, with the atom inside one of the surface's bonds to H, ended with one Si–H bond open, 0.35 eV higher in r²SCAN+rVV10. That is only a local minimum, and other such structures, which can be far lower, weren't sought.", "r²SCAN+rVV10": -0.625, "rev-vdW-DF2": -0.465, "PBEsol": -0.93, "HSE06+D3(BJ)": -0.52}], "agreement": {"margin": 0.02, "all methods": {"on_each_member's_sign": {"agree": 4, "disagree": 0}, "on_each_pair's_order": {"agree": 5, "disagree": 1}}, "PBEsol against r²SCAN+rVV10": {"on_each_member's_sign": {"agree": 4, "disagree": 0}, "on_each_pair's_order": {"agree": 5, "disagree": 1}, "mean_difference": -0.123, "mean_absolute_difference_as_percent_of_the_mean_size": 26.6, "mean_absolute_difference_in_changes_between_members_as_percent_of_their_mean_size": 50.3}, "HSE06+D3(BJ) against r²SCAN+rVV10": {"on_each_member's_sign": {"agree": 4, "disagree": 0}, "on_each_pair's_order": {"agree": 5, "disagree": 0, "too_close_to_tell": 1}, "mean_difference": 0.109, "mean_absolute_difference_as_percent_of_the_mean_size": 16.2, "mean_absolute_difference_in_changes_between_members_as_percent_of_their_mean_size": 23.9}, "rev-vdW-DF2 against r²SCAN+rVV10": {"on_each_member's_sign": {"agree": 3, "disagree": 0}, "on_each_pair's_order": {"agree": 2, "disagree": 0, "too_close_to_tell": 1}, "mean_difference": 0.242, "mean_absolute_difference_as_percent_of_the_mean_size": 29.6, "mean_absolute_difference_in_changes_between_members_as_percent_of_their_mean_size": 32.0}}}, {"quantity": "barrier for hopping, in the easiest direction, in eV", "methods_and_checks": ["Plane-wave PAW in the DFT code. Sites and paths were searched on a learned potential that was corrected to each member's first method, and were converged in every semilocal one, while any hybrid's values are single points. A barrier for hopping is the highest saddle on the lowest route that was found from the adatom's lowest site to a copy of it, less that site's energy. On flat faces, mostly of metals, r²SCAN+rVV10's barriers have a median error of 26% against 87 measurements, which misses our mark of 20%. Only 9 of them weren't on metals."], "members": [{"member": "Si(111), with one Cl on each top Si atom", "note": "Its own record lists a doubt.", "r²SCAN+rVV10": 0.136, "rev-vdW-DF2": 0.114, "PBEsol": 0.132, "HSE06": 0.145}, {"member": "Si(111), with one F on each top Si atom", "note": "Its own record lists a doubt.", "r²SCAN+rVV10": 0.159, "rev-vdW-DF2": 0.102, "PBEsol": 0.241, "HSE06": 0.108}, {"member": "Si(111), with one H on each top Si atom", "note": "Its own record lists a doubt. The search's lowest site opens no bond of the surface's caps. A separate start, with the atom inside one of the surface's bonds to H, ended with one Si–H bond open, 0.35 eV higher in r²SCAN+rVV10. That is only a local minimum, and other such structures, which can be far lower, weren't sought.", "r²SCAN+rVV10": 0.087, "rev-vdW-DF2": 0.078, "PBEsol": 0.205, "HSE06": 0.011}], "agreement": {"margin": 0.02, "all methods": {"on_each_member's_sign": {"agree": 2, "disagree": 0, "too_close_to_tell": 1}, "on_each_pair's_order": {"agree": 1, "disagree": 2}}, "rev-vdW-DF2 against r²SCAN+rVV10": {"on_each_member's_sign": {"agree": 3, "disagree": 0}, "on_each_pair's_order": {"agree": 2, "disagree": 0, "too_close_to_tell": 1}, "mean_difference": -0.0293, "mean_absolute_difference_as_percent_of_the_mean_size": 23.0, "mean_absolute_difference_in_changes_between_members_as_percent_of_their_mean_size": 66.7}, "PBEsol against r²SCAN+rVV10": {"on_each_member's_sign": {"agree": 3, "disagree": 0}, "on_each_pair's_order": {"agree": 2, "disagree": 1}, "mean_difference": 0.0653, "mean_absolute_difference_as_percent_of_the_mean_size": 53.4, "mean_absolute_difference_in_changes_between_members_as_percent_of_their_mean_size": 169.4}, "HSE06 against r²SCAN+rVV10": {"on_each_member's_sign": {"agree": 2, "disagree": 0, "too_close_to_tell": 1}, "on_each_pair's_order": {"agree": 2, "disagree": 1}, "mean_difference": -0.0393, "mean_absolute_difference_as_percent_of_the_mean_size": 35.6, "mean_absolute_difference_in_changes_between_members_as_percent_of_their_mean_size": 118.1}}}]}